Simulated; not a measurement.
{"formula": "LaScMg6", "space_group": "P4/mmm", "property": "relaxed structure and formation energy", "method": {"name": "r²SCAN", "program": "dft", "known_error": "On alloys and other crystals with few anions or none in our tests, it missed measured formation enthalpies by 0.05 eV per atom and volumes by 1.5% on average. Its competing phases and elements may have used any of our builds. Put on one zero, their energies agreed within 0.13 meV per atom in nine of ten, but about one magnetic run in fifty ended in another state."}, "notes": ["A learned potential took the relaxation's first steps, and DFT finished it. No distortion of lower symmetry was looked for, except any that an order of spins or orbitals brings, so the crystal may be unstable against one.", "The hull is built from a list of measured and predicted phases of these elements, in the same method. Most of those were relaxed by a learned potential and then loosely by DFT, which in a few left the potential's cell as it was.", "In our tests the cohesive energies of 22 transition metals missed by 0.4 eV per atom on average, and a compound carries its elements' errors in proportion.", "The states at the Fermi level are averaged over about 0.1 eV.", "A label such as Mg1 counts that element's sites, in the structure's order.", "The formation energy is relative to double hcp La, hcp Sc (ferromagnetic in r²SCAN, unlike the real metal; the moments lower that metal by about 40 meV per Sc atom) and hcp Mg.", "Our list of phases has no other structure of this formula, so none was compared."], "structure": {"cell": {"a": 5.157, "c": 7.383}, "sites": [["La", "1a", 0, 0, 0], ["Sc", "1d", 0.5, 0.5, 0.5], ["Mg", "1b", 0, 0, 0.5], ["Mg", "1c", 0.5, 0.5, 0], ["Mg", "4i", 0, 0.5, 0.2685]], "relaxed_in": "r²SCAN", "before_relaxation": {"source": "a calculated one from the Open Quantum Materials Database", "space_group": "P4/mmm", "cell": {"a": 5.152, "c": 7.346}, "sites": [["La", "1a", 0, 0, 0], ["Sc", "1d", 0.5, 0.5, 0.5], ["Mg", "1b", 0, 0, 0.5], ["Mg", "1c", 0.5, 0.5, 0], ["Mg", "4i", 0, 0.5, 0.2684]]}}, "values": {"formation_energy_eV_per_atom": -0.074, "energy_above_hull_meV_per_atom": 24, "cohesive_energy_eV_per_atom": 2.35, "band_gap_eV": 0.0, "states_at_fermi_level_per_eV_per_atom": 0.51, "unenhanced_sommerfeld_coefficient_mJ_per_K2_per_mol_of_atoms": 1.21, "density_g_per_cm3": 2.79, "volume_Å3_per_atom": 24.54, "magnetic_order": "none", "dimensions_of_bonding": 3, "is_polar": false, "nearest_neighbours_Å": {"Mg–Mg": 3.09, "Sc–Mg": 3.09, "La–Mg": 3.25}, "neighbours": {"La": "14 Mg (8 at 3.25, 4 at 3.65 and 2 at 3.69 Å)", "Sc": "14 Mg (8 at 3.09, 4 at 3.65 and 2 at 3.69 Å)", "Mg1": "8 Mg at 3.09 Å, 4 Sc at 3.65 Å and 2 La at 3.69 Å", "Mg2": "8 Mg at 3.25 Å, 4 La at 3.65 Å and 2 Sc at 3.69 Å", "Mg3": "2 Sc at 3.09 Å, 9 Mg at 3.09 to 3.65 Å and 2 La at 3.25 Å"}, "lowest_mixture_of_other_formulas": [{"formula": "La2Mg17", "space_group": "P6_3/mmc", "share_of_atoms": 0.432, "formation_energy_eV_per_atom": -0.093, "structure_is_from": "the Materials Project"}, {"formula": "LaMg3", "space_group": "Fm-3m", "share_of_atoms": 0.318, "formation_energy_eV_per_atom": -0.152, "structure_is_from": "the Materials Project"}, {"formula": "ScMg", "space_group": "Pm-3m", "share_of_atoms": 0.25, "formation_energy_eV_per_atom": -0.039, "structure_is_from": "the Materials Project"}], "energy_above_that_mixture_meV_per_atom": 24}, "notes_on_the_results": {"notes": ["The relaxed crystal is itself among the listed phases, one from OQMD.", "No lower state came from starting with parallel or opposed spins."]}, "run_times": {"relaxation_and_ground_state": ["The learned potential PET-MAD, first guess at the structure, which DFT may not use (8 atoms): 15 s on 4 vCPUs (AMD EPYC).", "r²SCAN single point, 10 runs: from 5 s (8 atoms, 200 k-points, light settings) to 26 s (16 atoms, 96 k-points, spin-polarised, light settings) on 4 vCPUs (Intel Xeon), summing to 1.9 min.", "r²SCAN single point, 2 runs (16 atoms, spin-polarised, light settings): 6 s (5×5×5 k-mesh) and 13 s (96 k-points) on 16 vCPUs (Intel Xeon).", "r²SCAN relaxation (8 atoms, 192 k-points, 4 steps): 13 s on 4 vCPUs (Intel Xeon).", "r²SCAN single point with band energies (8 atoms, 216 k-points, bands at 123 k-points): 13 s on 4 vCPUs (Intel Xeon).", "Together these used 15 vCPU-minutes."]}}